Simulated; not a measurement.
{"subject": "SiGe with C on 0.926% of the Si sites (2.2×10²⁰ cm⁻³)", "series": ["Dopants on 0.926% of the Si sites of SiGe (2.2×10²⁰ cm⁻³)", "C on Si in SiGe"], "host": {"name": "SiGe", "space_group": "F-43m", "conventional_vectors_ang": {"a": [5.547, 0.0, 0.0], "b": [0.0, 5.547, 0.0], "c": [0.0, 0.0, 5.547]}, "about": "Its lattice was relaxed beforehand in our DFT code, with r²SCAN. It's an ordered model of an alloy whose real crystals are usually disordered.", "conduction_edge_at": "0.83 of the way from Γ to X", "valence_edge_at": "Γ"}, "cell": {"about": "One neutral dopant in a periodic cell with the undoped lattice, so the dopants form an ordered array, all of them substitutional, with no pairs, clusters or compensating defects. It doesn't show whether so much can be dissolved, or how much of it would be active in a real sample. In particular, one neutral dopant can't form a negative DX centre by taking another's electron.", "formula": "Ge108Si107C", "nearest_dopants_apart_ang": 16.6, "vectors_ang": [[16.64, 0.0, 0.0], [0.0, 16.64, 0.0], [0.0, 0.0, 16.64]]}, "structure": {"method": "r²SCAN in VASP 6.6.1 (our patched build), on a k-mesh of 3×3×3, through Γ, with our own optimiser. PBEsol first relaxed 6 starts with no symmetry in a cell of 64 atoms: the dopant on its site, with its neighbours moved out or in, with a bond broken in either of two ways, and shaken. r²SCAN then relaxed the lowest few there, each with the symmetry that it nearly had, and the best once more with no symmetry and a bond stretched. The lowest, and up to three others that might be lower at this concentration, were then relaxed in this cell. A form with less symmetry is taken only if it's lower by about 0.03 eV. In r²SCAN, a dopant whose valence differs from the replaced atom's began with a moment, and unless one is given lost it, or was lower without it. A hybrid's own relaxation, which wasn't run, might trap a carrier that this leaves free.", "site": "Si site, beside 4 Ge", "point_group": "-43m", "keeps_the_site's_symmetry": true, "dopant's_move_ang": 0.0, "bonds_ang": ["Ge 2.100", "Ge 2.100", "Ge 2.100", "Ge 2.100"], "the_replaced_atom's_bonds_ang": ["Ge 2.402", "Ge 2.402", "Ge 2.402", "Ge 2.402"], "atoms_near_the_dopant_ang": ["C 0.000 0.000 0.000", "Ge -1.212 -1.212 -1.212", "Ge -1.212 1.212 1.212", "Ge 1.212 -1.212 1.212", "Ge 1.212 1.212 -1.212", "Si 0.011 2.710 2.710", "Si -0.011 2.710 -2.710", "Si -0.011 -2.710 2.710", "Si 0.011 -2.710 -2.710", "Si 2.710 0.011 2.710", "Si 2.710 -0.011 -2.710", "Si 2.710 2.710 0.011", "Si 2.710 -2.710 -0.011", "Si -2.710 -0.011 2.710", "Si -2.710 0.011 -2.710", "Si -2.710 2.710 -0.011", "Si -2.710 -2.710 0.011"]}, "lattice_strain": {"method": "r²SCAN in VASP 6.6.1 (our patched build): the doped cell's stress, less the undoped cell's and corrected for the plane waves' cutoff and the forces left on its atoms, over the host's stiffness. This is the strain that would free the cell, to first order, averaged over the dopant's orientations. It includes the free carriers' own effect. The bands below are at the undoped lattice, and the gap's further change is the undoped host's under this strain, in r²SCAN.", "known_error": "Against measured lattices, for 17 dopants in Si, Ge, diamond, GaAs, GaSb and two oxides, the median error in the strain over the dopants' density was 0.25 Å³, or 9%, with every sign right, which passed our check. In those oxides, Nb's in SrTiO₃ was 1% too large, and Sn's in In₂O₃ 37% too small. It has no layered host.", "mean_linear_strain_percent": -0.156, "linear_strain_over_the_dopants'_density_ang3": -7.21, "gap's_further_change_eV": -0.007}, "bands": {"method": "Each method is a self-consistent run in VASP 6.6.1 (our patched build) on the structure above, with a Gaussian smearing of 0.08 eV and no spin–orbit coupling. Our own script unfolds its orbitals by projecting them on the host's Bloch states. A doped cell's band edge is where most of the weight of the host's edge state has gone, so the dopant's own states may lie in the gap beyond it. Where the dopant splits degenerate states, an edge or valley is the mean of those that fold onto one k-point of the cell. Changes are from the same cell with no dopant, and an edge's own shift is against the mean potential at the cores of the host's atoms beyond the dopant's neighbours. A share on an atom is that of the weight within all the atoms' spheres. Carriers count as free where over half of their orbital (or 35%, if that gives a whole number of them) lies on the host's few states nearest the edge, or nearly all on its nearest dozen, and the edge itself holds some. Two filled orbitals that share one such state evenly count as one. The plane waves reach 430 eV, with the PAW files C_GW, Ge_GW and Si_GW. The array folds host states near the conduction edge onto each other, and the dopant's self-consistent potential mixes them. The scattering potential is the root-mean-square matrix element between those that first become nearly level, about 0.00 eV from the edge and 0.38 Å⁻¹ apart, times the cell's volume. Where a second band is nearly level at the same wavevector, the mean includes the element with it too, which may be zero by symmetry. In the Born approximation the rate of scattering between them goes as its square. It isn't a mobility, and says nothing of scattering between other states. It's left out where the dopant mixes them strongly with further levels.", "known_error": "For 11 isovalent dopants in tetrahedral hosts and In₂O₃, HSE06's change of gap, with the lattice free, always had the measured sign, and a median error of 0.02 eV, or 18% (15 to 34% in the meta-GGAs). It missed our check on the differences between one host's dopants. In our tests on F in ZnO and Al in Si, a cutoff of 620 eV with finer grids moved the meta-GGAs' change of gap, Fermi level and mass by at most 1%. For Al in 54 atoms of Si, a finer k-mesh moved HSE06's by 3%, 1% and under 1%. The array's shape matters. For 147 dopants in two shapes of cell, scaled to one concentration, r²SCAN's change of gap differed by a median of 0.012 eV (28% of it), and for one in ten by over 0.04 eV, or more than its own size.", "r²SCAN, a meta-GGA": {"k_mesh": "3×3×3, through Γ", "spin": "It was run without spin.", "outcome": "It gives no free carriers.", "undoped_gap_eV": 0.774, "gap_change_eV": 0.004, "conduction_edge": {"shift_eV": 0.001, "weight_kept_percent": 99, "on_the_dopant_percent": 0.5}, "valence_edge": {"shift_eV": -0.003, "weight_kept_percent": 99, "on_the_dopant_percent": 0.5}, "gap_between_the_cell's_filled_and_empty_bands_at_the_k_points_run_eV": 0.777, "next_valleys": [{"band": "conduction", "at": "L", "from_the_edge_when_undoped_eV": 0.421, "change_eV": -0.052}], "conduction_band_at_the_level_that_one_electron_for_each_dopant_would_reach": {"slope_over_the_undoped_band's": 0.98, "at_each_pair_of_k_points": [0.97, 1.0], "with_only_the_seven_nearest_put_down_to_the_array": 0.97, "with_the_array's_own_slowing": 0.92, "weight_kept_percent": 95, "on_the_dopant_percent": 1.5, "mostly_in_its_shell": "s", "on_the_replaced_atom_when_undoped_percent": 0.4}}, "TASK, a meta-GGA made for band gaps": {"k_mesh": "3×3×3, through Γ", "spin": "It was run without spin.", "outcome": "It gives no free carriers.", "undoped_gap_eV": 1.106, "gap_change_eV": 0.002, "conduction_edge": {"shift_eV": 0.0, "weight_kept_percent": 98, "on_the_dopant_percent": 0.6}, "valence_edge": {"shift_eV": -0.002, "weight_kept_percent": 99, "on_the_dopant_percent": 0.4}, "gap_between_the_cell's_filled_and_empty_bands_at_the_k_points_run_eV": 1.107, "next_valleys": [{"band": "conduction", "at": "L", "from_the_edge_when_undoped_eV": 0.541, "change_eV": null}], "conduction_band_at_the_level_that_one_electron_for_each_dopant_would_reach": {"slope_over_the_undoped_band's": 0.97, "at_each_pair_of_k_points": [0.97, 0.97], "with_only_the_seven_nearest_put_down_to_the_array": 0.96, "with_the_array's_own_slowing": 0.91, "weight_kept_percent": 92, "on_the_dopant_percent": 2.3, "mostly_in_its_shell": "s", "on_the_replaced_atom_when_undoped_percent": 0.4}, "scattering_potential_for_electrons_eV_ang3": 3.0}, "LAK, a meta-GGA made for gaps and bonding": {"k_mesh": "3×3×3, through Γ", "spin": "It was run without spin.", "outcome": "It gives no free carriers.", "undoped_gap_eV": 1.112, "gap_change_eV": 0.003, "conduction_edge": {"shift_eV": 0.001, "weight_kept_percent": 99, "on_the_dopant_percent": 0.5}, "valence_edge": {"shift_eV": -0.002, "weight_kept_percent": 99, "on_the_dopant_percent": 0.4}, "gap_between_the_cell's_filled_and_empty_bands_at_the_k_points_run_eV": 1.114, "next_valleys": [{"band": "conduction", "at": "L", "from_the_edge_when_undoped_eV": 0.451, "change_eV": -0.061}], "conduction_band_at_the_level_that_one_electron_for_each_dopant_would_reach": {"slope_over_the_undoped_band's": 0.95, "at_each_pair_of_k_points": [0.89, 0.99], "with_only_the_seven_nearest_put_down_to_the_array": 0.95, "with_the_array's_own_slowing": 0.94, "weight_kept_percent": 90, "on_the_dopant_percent": 1.3, "mostly_in_its_shell": "s", "on_the_replaced_atom_when_undoped_percent": 0.4}, "scattering_potential_for_electrons_eV_ang3": 4.0}, "no_result": {"HSE06": "It wasn't run in this cell."}, "agreement": "The methods agree on the number of free carriers. At the undoped lattice the gap changes by no more than 0.01 eV in r²SCAN, TASK and LAK."}, "run_times": ["PBEsol relaxation of a doped cell in VASP, 6 runs (64 atoms): 257 to 593 s each on 8 vCPUs (AMD EPYC).", "r²SCAN relaxation of a doped cell in VASP (64 atoms): 502 s on 16 vCPUs (AMD EPYC).", "r²SCAN relaxation of a doped cell in VASP, 3 runs (64 to 216 atoms): 965 to 3,268 s each on 32 vCPUs (AMD EPYC, Intel Xeon).", "r²SCAN bands of the doped cell in VASP (216 atoms): 2,531 s on 32 vCPUs (AMD EPYC).", "r²SCAN bands of the undoped cell in VASP (216 atoms): 2,118 s on 32 vCPUs (AMD EPYC).", "TASK bands of the doped cell in VASP (216 atoms): 2,565 s on 32 vCPUs (AMD EPYC).", "TASK bands of the undoped cell in VASP (216 atoms): 2,529 s on 32 vCPUs (AMD EPYC).", "LAK bands of the doped cell in VASP (216 atoms): 2,878 s on 32 vCPUs (AMD EPYC).", "LAK bands of the undoped cell in VASP (216 atoms): 3,214 s on 32 vCPUs (AMD EPYC).", "r²SCAN stress of the doped cell in VASP (216 atoms): 7,999 s on 32 vCPUs (AMD EPYC).", "r²SCAN stress of the undoped cell in VASP (216 atoms): 3,631 s on 32 vCPUs (AMD EPYC)."]}